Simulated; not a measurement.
{"formula": "MgAl2S4", "space_group": "R-3m", "property": "point defect", "of": {"defect": "F on S's site", "site": ["S", "6c", 0, 0, 0.2957]}, "method": {"name": "HSE06 supercell at one k-point, with the atoms held where r²SCAN+rVV10 left them after a search in PBEsol, and corrected for its size", "program": "VASP 6.6.1, with our DFT code for the band gap and the permittivities, and pydefect 0.10.1 for the correction"}, "notes": ["Charges from +1 to −1 were calculated, in a supercell of 49 atoms whose images lie 9.8 Å apart. There, at one mean-value k-point, away from Γ, VASP relaxed twelve defect structures with PBEsol, and then, with r²SCAN+rVV10, the best at each charge that the defect held. A relaxation stops, often at its first step in the second functional, once it is predicted to gain under 4 meV more in the first or 8 meV in the second, and that gain is counted. One that runs out of steps may have up to 50 meV left. The size correction (after Kumagai and Oba) uses a static permittivity of 5.8 to 8.6 by axis. Of two sites it is on the one that is lowest at a charge of +1, by 1.15 eV in PBEsol. Its other charges were started only there, and on another site its levels may differ.", "Only the nearest neighbours are listed, so longer bonds may be left out.", "The remaining notes are on the crystal's structure and ground state.", "The gap in r²SCAN+rVV10 is typically 20 to 30% too narrow, by our tests."], "caution": "Some of these results are doubtful; see the notes after them.", "structure": {"cell": {"a": 3.685, "c": 36.643}, "sites": [["Mg", "3a", 0, 0, 0], ["Al", "6c", 0, 0, 0.2369], ["S", "6c", 0, 0, 0.1224], ["S", "6c", 0, 0, 0.2957]], "relaxed_in": "r²SCAN+rVV10", "starting_structure": "a calculated one from the Materials Project"}, "values": {"host_band_gap_eV": 2.98, "stable_charges": null, "transition_levels": [{"charges": "+1/-1", "above_valence_band_eV": null, "below_conduction_band_eV": null}]}, "ground_state": {"method": "r²SCAN+rVV10", "program": "our DFT code", "energy_above_hull_meV_per_atom": 38, "magnetic_order": "none"}, "notes_on_the_results": {"notes": ["VASP then ran HSE06 on four of the defect's structures and on the perfect cell, with the atoms held. Those are the states that were stable in r²SCAN or might become so, and the hybrid hasn't tested any other charge. The valence-band top is the perfect cell's highest level, moved by r²SCAN's step from its k-point to the true top, and the gap of 3.0 eV is HSE06's by our DFT code.", "As the Fermi level rises through the gap, the defect's charge seems to go from +1 to −1. (+1/−1) isn't settled: at a charge of 0, the study in r²SCAN, with self-interaction taken out, traps its electron, and the hybrid binds it less than that study does, and by under 0.6 eV if at all, on a structure from that study. Whatever that state's energy, the charges +1 and −1 cross 2.60 eV above the valence-band top and 0.38 eV below the conduction-band bottom, so the donor level is at least that deep. The charge of −1 may not be stable at all, since the state at a charge of 0 may lie lower.", "Counting from the valence-band top, the study from r²SCAN+rVV10's energies, in the same gap, has (+1/0) at 2.45 eV; (0/−1) unsettled at 2.76 eV. That study's energy at a charge of 0 isn't plain r²SCAN's, whose self-interaction tends to spread a carrier. The trapped electron's energy is taken from its orbital, as calculated in the same structure without that carrier. Not all of that study's levels are settled.", "At a charge of +1, it has 1 Al at 1.71 Å, where S had 1 Al at 2.16 Å and 3 Mg at 2.54 Å (of which 3 Mg are now 2.86 to 2.93 Å away), and lies 0.4 Å off the site. At a charge of −1, it has 3 Mg at 2.05 Å, where S had 1 Al at 2.16 Å and 3 Mg at 2.54 Å (of which 1 Al is now 2.70 Å away), and lies 0.9 Å off the site.", "With self-interaction taken out, the study in r²SCAN traps an electron 0.53 eV from the conduction-band bottom, at a charge of 0. Methods can differ by half an eV or more on such a carrier, even on one structure.", "These further numbers aren't settled. A state at a charge of 0 isn't counted, since a carrier is bound less than in r²SCAN with its self-interaction taken out. If it is counted, then by HSE06's own states, at +1, 0 and −1, the metastable (+1/0) lies 0.05 eV below the conduction-band bottom.", "HSE06 often makes so wide a gap too narrow, by a few tenths of an eV or, in the widest, by over 2 eV, so levels may lie further from one edge or both than is given, and one just inside the true gap may be missed.", "The remaining notes are on the crystal's structure and ground state.", "The crystal lies 38 meV per atom above another structure of this formula, a measured one (COD 1536643) in space group Pnma."], "on_the_method": {"known_error": "Twenty donors' levels were 0.13 eV from measured ones on average, but the eight deeper than 0.1 eV were 0.3 off and the worst 1.2."}}, "run_times": {"this_property": ["Our DFT code, r²SCAN single point, 2 runs (7 atoms): 4 s (100 k-points) and 5 s (256 k-points) on 4 vCPUs (AMD EPYC).", "Our DFT code, r²SCAN single point with band energies, 2 runs (7 atoms, 100 k-points): 4 s (bands at 19 k-points) and 5 s (bands at 59 k-points) on 4 vCPUs (AMD EPYC).", "Our DFT code, HSE06 single point with band energies (7 atoms, 100 k-points, bands at 2 k-points): 28 s on 16 vCPUs (AMD EPYC).", "Our DFT code, r²SCAN single point with band energies (7 atoms, 128 k-points, bands at 4 k-points): 8 s on 4 vCPUs (AMD EPYC).", "Our DFT code, r²SCAN DFPT Γ-point phonons, permittivity and Born charges with their ground state (7 atoms, 121 k-points, further k-points of its own for the field's response): 15 s on 16 vCPUs (AMD EPYC).", "pydefect, finite-size charge corrections, 16 runs: 2 to 3 s each on 4 vCPUs (AMD EPYC), summing to 36 s.", "Its runs, timed or not, include those on the perfect crystal, and the semilocal search for the defect's structures."]}}